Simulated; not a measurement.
{"formula": "V2MnNiIr2Al2", "space_group": "P-4m2", "property": "magnetocrystalline anisotropy and orbital moments", "method": {"name": "r²SCAN with spin–orbit coupling, in the projected form, by second variation, summed by tetrahedra, without the spins' canting", "program": "dft", "known_error": "On 20 ferromagnetic metals in our tests, given their measured structures and orders, it had the measured easy direction for 16 and the anisotropy constant within a factor of two for 10, but another order can reverse its sign. r²SCAN has no unique form for spins that can tilt. On 60 random magnets with small cells, in the DFT code but with smearing, older PAW data and coarser k-meshes, the spin–orbit part in its multicollinear form, which we trust less, differed from the projected form's by a median of 21%, and had the other sign for 6."}, "notes": ["In the calculated order, spins are opposed in all of the Mn–V pairs at 2.55 Å and in none of the Ni–V pairs at 2.62 Å. The real crystal's pattern can be another.", "The anisotropy is for 0 K, and includes the dipolar energy. We haven't tested the orbital moments against measurements.", "An element's sites are numbered as they come in the structure.", "The remaining notes are on the crystal's structure and ground state.", "r²SCAN can give a metal moments that are too large, or that the real one lacks, and can choose the wrong order."], "caution": "Some of these results are doubtful; see the notes after them.", "structure": {"cell": {"a": 4.115, "c": 6.258}, "sites": [["V", "2g", 0, 0.5, 0.2404], ["Mn", "1a", 0, 0, 0], ["Ni", "1c", 0.5, 0.5, 0.5], ["Ir", "1b", 0.5, 0.5, 0], ["Ir", "1d", 0, 0, 0.5], ["Al", "2g", 0, 0.5, 0.7384]], "relaxed_in": "r²SCAN", "starting_structure": "a calculated one from the Open Quantum Materials Database"}, "values": {"anisotropy_constant_MJ_per_m3": -0.24, "anisotropy_energy_meV_per_magnetic_atom": -0.04, "easy_plane_at_right_angles_to": "c", "direction_is_clear_of_the_k_point_error": false, "orbital_moments_μB": {"spins along c": {"V": -0.001, "Mn": 0.031, "Ni": 0.021, "Ir1": 0.05, "Ir2": -0.007}, "spins along a": {"V": 0.004, "Mn": 0.006, "Ni": 0.019, "Ir1": 0.054, "Ir2": -0.039}}}, "ground_state": {"method": "r²SCAN", "program": "dft", "energy_above_hull_meV_per_atom": 91, "magnetic_order": "ferrimagnetic"}, "notes_on_the_results": {"notes": ["Spin–orbit coupling is added to the collinear state by second variation. In r²SCAN the spin moments within atomic spheres are V 1.15, Mn −2.90, Ni 0.65, Ir1 −0.18, Ir2 0.06 μB. The magnetic atoms are taken to be those of V, Mn and Ni.", "The spins come out lying in the plane at right angles to c. Along c they cost 0.0398 meV per magnetic atom more, so K = −0.241 MJ/m³, to within about 0.126 from the k-points and how they are summed. K is too near its error, so which direction is easier isn't settled.", "In meV per magnetic atom, the energy along a less that along c is made of +0.0098 from spin–orbit coupling in second variation with smearing, −0.0418 from removing the smearing and −0.0077 from the dipolar fields between the atoms (without a sample's shape). Half the change in each element's spin–orbit energy is V +0.0108, Mn +0.0335, Ni −0.0189, Ir +0.0095, Al +0.0001. That splits what two elements cause together equally between them, and would add up to the first part if second order were exact. Here the shares add up to +0.0349, which is far from it, so they are at best a rough guide to which element causes the anisotropy.", "Orbital moments are means over a site's atoms, projected on orthogonalised (Löwdin) atomic orbitals, in second variation, and positive where parallel to the atom's spin.", "The elements' parts add up to far more than the first part, as second order isn't enough, so second variation may be far off a self-consistent result.", "The dipolar part is summed over the spin density of the run without spin–orbit coupling. It leaves out each atom's field on itself, taking an atom to be all the points that lie nearest to it. With touching spheres as the atoms, it would be −0.0078 meV per magnetic atom, in place of −0.0077.", "In its projected form, r²SCAN sees the spin density only along the direction that is being tested, so a tilt of the spins away from that direction has no exchange field. Symmetry lets the spins cant when they lie along some of these directions. The projected form leaves out the energy of that canting, which can exceed the whole anisotropy, and reverse its sign.", "By the DFT code's own check, second variation's spin–orbit part may be off even in sign, through terms of higher order in the coupling or too coarse a k-mesh.", "The finest k-mesh has 11,664 points. The directions' energies are summed on it by tetrahedra, which have no smearing but converge more slowly with the k-mesh. The density, the spin and orbital moments and the elements' shares have a Gaussian smearing of 0.1 eV. The PAW data and the cutoff, of 627 eV, are the defaults of the DFT code."]}, "run_times": {"this_property": ["r²SCAN single point (8 atoms, 432 k-points, spin-polarised): 29 s on 4 vCPUs (Intel Xeon).", "NumPy and SciPy, dipolar sum over the spin density: 4 s on 4 vCPUs (Intel Xeon).", "r²SCAN single point with force-theorem magnetic anisotropy, continued from the converged state, 2 runs (8 atoms, 432 k-points, spin-polarised): 5.1 min (3,456-point k-mesh for the non-self-consistent bands) and 13 min (11,664-point k-mesh for the non-self-consistent bands) on 4 vCPUs (Intel Xeon).", "Together these used 76 vCPU-minutes."]}}